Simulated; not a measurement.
{"property": "core-level binding energies and their shifts (XPS)", "surface": "bare GaN(10-10)", "species": "W(CO)6 (hexacarbonyltungsten), after a reaction on the surface. It is split into C6O5W (bonded to the surface's Ga and N) and O (bonded to the surface's Ga). Within the adsorbate 1 C–O bond opened. Within the slab 2 Ga–N bonds opened.", "structure_from": "r²SCAN+rVV10 in our DFT code relaxed it, after a search with a learned potential. That search was for the whole adsorbate and met this product on the way, so other products may lie lower, and the barrier to it wasn't calculated. In that functional it lies at -4.16 eV from the clean slab and the free adsorbate.", "series": ["Core levels of the products of the adsorption of compounds of W on bare GaN(10-10), changing the ligands", "Core levels of the products of the adsorption of W(CO)6 on the bare nonpolar faces of hexagonal semiconductors, changing the compound"], "slab": "The slab was cut from the bulk crystal, with 4 bilayers and a bare, relaxed back. The lowest 2 are held. Here its cell has 48 Ga, 48 N, W, 6 C and 6 O in all, on 0.99 nm², which makes 1.01 of the added species per nm².", "definition": "A binding energy is the energy that takes one electron out of that atom's core shell, with the other electrons relaxed and the nuclei held, as in the main line of an X-ray photoelectron spectrum (XPS). It counts from the clean face's vacuum level, with the substrate's own lines held where they are on the clean face, as spectra are aligned in practice. A measured spectrum counts from the sample's Fermi level, and so lies several eV lower, so it's the distances between the lines here, the substrate's included, that compare with one. A shift is this line less the other, so that a positive one is a higher binding energy. Its initial-state part is the change in the depth of the shell's Kohn–Sham level without a hole, and its final-state part is the rest, which is negative where the hole is better screened. Satellites, multiplets and vibrations are left out.", "method": "Plane-wave PAW DFT in VASP 6.6.1, in r²SCAN, HSE06 and PBEsol, all on that one structure, with a cutoff of 450 eV, real-space projectors, Gaussian smearing of 0.05 eV, the Γ point, and the Coulomb kernel cut off across the vacuum. The PAW files are Ga_d, N_GW, W_sv_GW, C and O. Each energy is the difference of two self-consistent total energies, with and without the hole (ΔSCF). The hole is spherical and has no spin, and the rest of the core is frozen. The runs have no spin. The electron leaves the slab. Our own classical correction turns the thin slab, with a hole in every cell, into a thick solid with one hole. It treats the hole as a charge in a layered dielectric (after Komsa and Pasquarello, Phys. Rev. Lett. 110, 095505, 2013), whose permittivity is the slab's own answer to a field in r²SCAN. With a hole the bands' fillings are held, with few or no empty bands, so VASP's warnings of too few bands and of their order are expected. The energy is minimised until a step gains under 3 meV, or for at most 16 steps (twice, if those still gain over 30), in PBEsol from the ground state's orbitals, and then in each other functional from the last one's. That aims at the state which grows out of the ground state, though where the hole pulls an empty level down, electrons can drift into it. Charges are Bader's, from critic2, and count the hole's own. They're only a rough guide to a shift, since a hole makes its atom's basin swell, and the border between two atoms of one element moves easily. So a species' gain of Bader electrons overstates what the hole draws from the slab, most of all where its atom is bonded to the surface. A bond here is a distance within about 0.4 Å of the sum of two covalent radii.", "scale": "The calculation gives only differences, so each functional is made to match one measured line of each element, which no shift depends on: W 4f7/2 at 31.4 eV from the Fermi level in tungsten (as given by the X-Ray Data Booklet), with HSE06 made to match r²SCAN on a smaller cell of it; O 1s at 539.9 eV in H2O gas (as given by Ozaki et al., 2016); C 1s at 290.84 eV in CH4 gas (as given by Wang and Chong, 2025); Ga 2p3/2 at 1116.4 eV from the Fermi level in gallium (as given by the X-Ray Data Booklet), with HSE06 made to match r²SCAN on GaMe3 gas instead; N 1s at 405.52 eV in NH3 gas (as given by Jana and Herbert, 2023). ", "known_errors": "Our lab check was on OH, water and small molecules on oxides, half of them on TiO₂. r²SCAN missed 14 measured shifts between two lines of one element in one sample by 0.30 eV on average, or 11% of their mean size (HSE06 by 0.31 eV and PBEsol by 0.29 eV), and by 1.1 at most, and had the right sign in 14 of the 14 of 0.2 eV or more. It missed 4 distances between lines of unlike elements by 0.34 eV on average, or 0.16% (HSE06 by 0.26 eV and PBEsol by 0.53 eV), and by 0.5 at most. That met our own marks. It had no case like this one, with such a species on this sort of substrate, so these values' errors may be larger. A transition metal's own line in a compound is less sure: r²SCAN missed 6 measured shifts of Ti, Cr, Fe and Co between gases by 0.45 eV on average, or 18% (HSE06 by 0.30 eV). The scale of W and Ga is set in a metallic crystal, and carries over to other materials less well. On such scales r²SCAN's binding energies of gases were off from measurements by -0.1 to +0.1 eV for Sn, -1.2 to -0.3 eV for Ti, -1.1 to -0.3 eV for Cr, +0.3 to +0.4 eV for Fe and +0.2 to +0.9 eV for Co (at most 0.3%), and no other element was tested. A distance between such a line and another element's has that error too, and shifts between like compounds should be surer. On the molecules by which we chose the PAW files, r²SCAN's shifts differed on average from those of all-electron PySCF, whose whole core relaxes, by 0.07 eV for W (1%; 4 molecules; 0.03 eV in the final-state part alone), 0.03 eV for O (2%; 8 molecules; 0.05 eV in the final-state part alone), 0.05 eV for C (1%; 10 molecules; 0.03 eV in the final-state part alone), 0.04 eV for Ga (2%; 4 molecules; 0.29 eV in the final-state part alone) and 0.04 eV for N (1%; 8 molecules; 0.02 eV in the final-state part alone). In tests on a few insulators and semiconductors, a line moved by 0.03 eV on average and 0.16 at most with the holes twice as far apart, at the same coverage (21 holes, in PBEsol); by 0.03 eV on average and 0.10 at most with a thicker slab (9 holes, in PBEsol); by 0.01 eV on average and 0.08 at most with a finer k-mesh (15 holes, in PBEsol); by 0.03 eV on average and 0.13 at most with a cutoff of 600 eV and exact projectors (9 holes, in r²SCAN). Between our thin slabs of one compound, the distance of the substrate's own lines from each other varies by up to about 0.4 eV (0.7 in SrTiO₃). No shift of a surface species from a free molecule was checked against measurements, and such a one also has the error of the face's vacuum level. The lines are for this coverage, and include the field of the species in the other cells. In three PBEsol tests outside metals, a quarter of the coverage moved a line by 0.14 to 0.37 eV, or 14 to 27% of the species' change to the vacuum level. A line also depends on its structure: bonds 0.02 Å shorter moved one molecule's Hf 4f by 0.22 eV.", "substrate": {"about": "Its own lines are of a hole on one atom near the clean slab's middle, which is only 5 Å under its outermost atoms, moved by their initial-state shifts to the mean of that element's atoms there.", "binding_energy_eV": {"Ga 2p3/2": {"r²SCAN": 1121.56, "HSE06": 1121.52, "PBEsol": 1121.49}, "N 1s": {"r²SCAN": 401.79, "HSE06": 401.79, "PBEsol": 402.08}}, "electronic_permittivity_in_the_slab's_middle_in_r²SCAN": 5.9, "change_of_the_vacuum_level_from_the_clean_face's_in_r²SCAN_eV": 0.3}, "lines": [{"line": "W 4f7/2", "atom": "W1", "which_is": "W in C6O5W, bonded to 6 C, and to Ga of the surface", "atoms_like_it_with_itself": 1, "bond_lengths_ang": {"C": [1.95, 2.03, 2.04, 2.09, 2.11, 2.24], "surface Ga": [2.9]}, "height_over_the_clean_face's_outermost_heavy_atom_ang": 2.8, "binding_energy_eV": {"r²SCAN": 36.71, "HSE06": 36.49, "PBEsol": 36.65}, "in_r²SCAN": {"bader_charge_without_and_with_the_hole_e": [1.56, 1.25], "species'_gain_of_bader_electrons_with_the_hole": 0.41, "correction_for_the_hole's_images_already_included_eV": 3.71}}, {"line": "O 1s", "atom": "O2", "which_is": "O, bonded to 3 Ga of the surface", "atoms_like_it_with_itself": 1, "bond_lengths_ang": {"surface Ga": [1.88, 1.9, 1.91]}, "height_over_the_clean_face's_outermost_heavy_atom_ang": -0.2, "binding_energy_eV": {"r²SCAN": 535.87, "HSE06": 535.78, "PBEsol": 536.01}, "in_r²SCAN": {"bader_charge_without_and_with_the_hole_e": [-1.3, -0.79], "species'_gain_of_bader_electrons_with_the_hole": 0.24, "correction_for_the_hole's_images_already_included_eV": 3.35}}, {"line": "C 1s", "atom": "C3", "which_is": "C in C6O5W, bonded to O and W, and to N of the surface", "atoms_like_it_with_itself": 1, "bond_lengths_ang": {"O": [1.27], "W": [2.24], "surface N": [1.41]}, "height_over_the_clean_face's_outermost_heavy_atom_ang": 1.3, "doubt": "Its energy was slow to settle, probably as electrons drifted into a level that the hole pulls down. So every functional's value may include some or all of that transfer, and a measured line may be split, or lie higher. ", "binding_energy_eV": {"r²SCAN": 291.55, "HSE06": 291.84, "PBEsol": 291.59}, "in_r²SCAN": {"bader_charge_without_and_with_the_hole_e": [0.98, 0.1], "species'_gain_of_bader_electrons_with_the_hole": 0.89, "correction_for_the_hole's_images_already_included_eV": 3.56}}, {"line": "O 1s", "atom": "O4", "which_is": "O in C6O5W, bonded to C, and to Ga of the surface", "atoms_like_it_with_itself": 1, "bond_lengths_ang": {"C": [1.27], "surface Ga": [2.03]}, "height_over_the_clean_face's_outermost_heavy_atom_ang": 1.5, "binding_energy_eV": {"r²SCAN": 536.71, "HSE06": 536.65, "PBEsol": 536.8}, "in_r²SCAN": {"bader_charge_without_and_with_the_hole_e": [-1.23, -0.75], "species'_gain_of_bader_electrons_with_the_hole": 0.38, "correction_for_the_hole's_images_already_included_eV": 3.52}}, {"line": "O 1s", "atom": "O5", "which_is": "O in C6O5W, bonded to C, and to Ga of the surface", "atoms_like_it_with_itself": 1, "bond_lengths_ang": {"C": [1.19], "surface Ga": [2.14]}, "height_over_the_clean_face's_outermost_heavy_atom_ang": 1.8, "binding_energy_eV": {"r²SCAN": 537.83, "HSE06": 537.72, "PBEsol": 537.88}, "in_r²SCAN": {"bader_charge_without_and_with_the_hole_e": [-1.22, -0.75], "species'_gain_of_bader_electrons_with_the_hole": 0.34, "correction_for_the_hole's_images_already_included_eV": 3.65}}, {"line": "C 1s", "atom": "C6", "which_is": "C in C6O5W, bonded to W, and to N of the surface", "atoms_like_it_with_itself": 1, "bond_lengths_ang": {"W": [2.11], "surface N": [1.18]}, "height_over_the_clean_face's_outermost_heavy_atom_ang": 2.3, "doubt": "Its energy was slow to settle, probably as electrons drifted into a level that the hole pulls down. So every functional's value may include some or all of that transfer, and a measured line may be split, or lie higher. ", "binding_energy_eV": {"r²SCAN": 290.26, "HSE06": 290.54, "PBEsol": 290.3}, "in_r²SCAN": {"bader_charge_without_and_with_the_hole_e": [0.66, -0.27], "species'_gain_of_bader_electrons_with_the_hole": 1.46, "correction_for_the_hole's_images_already_included_eV": 3.64}}, {"line": "O 1s", "atom": "O7", "which_is": "O in C6O5W, bonded to C", "atoms_like_it_with_itself": 2, "bond_lengths_ang": {"C": [1.14]}, "height_over_the_clean_face's_outermost_heavy_atom_ang": 5.1, "binding_energy_eV": {"r²SCAN": 537.94, "HSE06": 537.94, "PBEsol": 537.96}, "in_r²SCAN": {"bader_charge_without_and_with_the_hole_e": [-1.13, -0.68], "species'_gain_of_bader_electrons_with_the_hole": 0.35, "range_of_the_like_atoms'_initial-state_shifts_from_this_one_eV": [0.0, 0.25], "correction_for_the_hole's_images_already_included_eV": 3.88}}, {"line": "O 1s", "atom": "O8", "which_is": "O in C6O5W, bonded to C", "atoms_like_it_with_itself": 1, "bond_lengths_ang": {"C": [1.14]}, "height_over_the_clean_face's_outermost_heavy_atom_ang": 5.2, "doubt": "Its energy was slow to settle, probably as electrons drifted into a level that the hole pulls down. So every functional's value may include some or all of that transfer, and a measured line may be split, or lie higher. ", "binding_energy_eV": {"r²SCAN": 538.74, "HSE06": 538.82, "PBEsol": 538.7}, "in_r²SCAN": {"bader_charge_without_and_with_the_hole_e": [-1.1, -0.67], "species'_gain_of_bader_electrons_with_the_hole": 0.39, "correction_for_the_hole's_images_already_included_eV": 3.82}}, {"line": "C 1s", "atom": "C9", "which_is": "C in C6O5W, bonded to O and W", "atoms_like_it_with_itself": 4, "bond_lengths_ang": {"O": [1.14], "W": [2.03]}, "height_over_the_clean_face's_outermost_heavy_atom_ang": 3.3, "doubt": "Its energy was slow to settle, probably as electrons drifted into a level that the hole pulls down. So every functional's value may include some or all of that transfer, and a measured line may be split, or lie higher. ", "binding_energy_eV": {"r²SCAN": 291.84, "HSE06": 292.21, "PBEsol": 291.83}, "in_r²SCAN": {"bader_charge_without_and_with_the_hole_e": [0.91, 0.33], "species'_gain_of_bader_electrons_with_the_hole": 0.39, "range_of_the_like_atoms'_initial-state_shifts_from_this_one_eV": [-0.22, 0.45], "correction_for_the_hole's_images_already_included_eV": 3.74}}, {"line": "Ga 2p3/2", "atom": "Ga10", "which_is": "surface Ga bonded to 3 N, and to O of the species", "atoms_like_it_with_itself": 5, "bond_lengths_ang": {"N": [1.84, 1.92, 1.92], "species O": [2.14]}, "height_over_the_clean_face's_outermost_heavy_atom_ang": -0.1, "binding_energy_eV": {"r²SCAN": 1122.07, "HSE06": 1122.06, "PBEsol": 1121.96}, "shifts": [{"from": "the substrate's own line", "eV": {"r²SCAN": 0.51, "HSE06": 0.54, "PBEsol": 0.47}, "initial-state_part_in_r²SCAN_eV": 0.42, "final-state_part_in_r²SCAN_eV": 0.09}], "in_r²SCAN": {"bader_charge_without_and_with_the_hole_e": [1.63, 1.93], "range_of_the_like_atoms'_initial-state_shifts_from_this_one_eV": [-0.48, 0.18], "correction_for_the_hole's_images_already_included_eV": 3.37}}, {"line": "N 1s", "atom": "N11", "which_is": "surface N bonded to Ga, and to C of the species", "atoms_like_it_with_itself": 1, "bond_lengths_ang": {"Ga": [1.93], "species C": [1.18]}, "height_over_the_clean_face's_outermost_heavy_atom_ang": 1.9, "binding_energy_eV": {"r²SCAN": 403.16, "HSE06": 403.21, "PBEsol": 403.23}, "shifts": [{"from": "the substrate's own line", "eV": {"r²SCAN": 1.37, "HSE06": 1.42, "PBEsol": 1.15}, "initial-state_part_in_r²SCAN_eV": 0.64, "final-state_part_in_r²SCAN_eV": 0.73}], "in_r²SCAN": {"bader_charge_without_and_with_the_hole_e": [-1.45, -1.24], "correction_for_the_hole's_images_already_included_eV": 3.64}}, {"line": "Ga 2p3/2", "atom": "Ga12", "which_is": "surface Ga bonded to 3 N, and to W of the species", "atoms_like_it_with_itself": 1, "bond_lengths_ang": {"N": [1.93, 1.94, 1.99], "species W": [2.9]}, "height_over_the_clean_face's_outermost_heavy_atom_ang": 0.1, "binding_energy_eV": {"r²SCAN": 1122.24, "HSE06": 1122.24, "PBEsol": 1122.13}, "shifts": [{"from": "the substrate's own line", "eV": {"r²SCAN": 0.67, "HSE06": 0.73, "PBEsol": 0.64}, "initial-state_part_in_r²SCAN_eV": 0.88, "final-state_part_in_r²SCAN_eV": -0.21}], "in_r²SCAN": {"bader_charge_without_and_with_the_hole_e": [1.44, 1.55], "correction_for_the_hole's_images_already_included_eV": 3.49}}, {"line": "N 1s", "atom": "N13", "which_is": "surface N bonded to 3 Ga, and to C of the species", "atoms_like_it_with_itself": 1, "bond_lengths_ang": {"Ga": [1.95, 1.99, 2.02], "species C": [1.41]}, "height_over_the_clean_face's_outermost_heavy_atom_ang": 0.0, "binding_energy_eV": {"r²SCAN": 402.79, "HSE06": 402.8, "PBEsol": 403.01}, "shifts": [{"from": "the substrate's own line", "eV": {"r²SCAN": 1.0, "HSE06": 1.01, "PBEsol": 0.93}, "initial-state_part_in_r²SCAN_eV": 0.71, "final-state_part_in_r²SCAN_eV": 0.29}], "in_r²SCAN": {"bader_charge_without_and_with_the_hole_e": [-1.49, -1.31], "correction_for_the_hole's_images_already_included_eV": 3.45}}], "agreement_of_the_functionals": {"shifts_whose_sign_they_agree_on": 4, "shifts_whose_sign_they_disagree_on": 0, "their_mean_span": "0.13 eV, or 14% of the shifts' mean size"}, "clean_face's_top_atoms'_binding_energies_in_r²SCAN_eV": ["N bonded to 3 Ga, 0.0 Å deep: 400.98", "Ga bonded to 3 N, 0.3 Å deep: 1122.21", "Ga bonded to 4 N, 0.8 Å deep: 1121.22", "N bonded to 4 Ga, 0.9 Å deep: 402.21"], "structure": {"about": "In Å, with z along the outward normal. The atoms with lines are numbered, and the rest of the species and the slab's nearest atoms follow.", "cell_ang": [[10.845, 0.0, 0.0], [-4.937, 9.095, 0.0], [0.0, 0.0, 25.0]], "atoms": ["W1 0.00 0.00 0.00", "O2 2.43 2.44 -3.06", "C3 -0.61 1.49 -1.56", "O4 -1.18 2.61 -1.39", "O5 -1.50 -2.54 -1.02", "C6 2.01 0.28 -0.59", "O7 1.07 -1.99 2.24", "O8 0.28 2.23 2.31", "C9 -1.95 0.26 0.50", "Ga10 -2.27 -2.17 -2.99", "N11 3.10 0.50 -0.97", "Ga12 0.50 -0.72 -2.77", "N13 -0.38 1.05 -2.88", "O -3.05 0.46 0.73", "C -0.81 -1.61 -0.73", "C 0.69 -1.27 1.43", "C 0.23 1.48 1.46", "N -3.14 -0.56 -2.85", "Ga 0.73 2.34 -3.84", "Ga 3.32 0.77 -2.88", "Ga 3.56 3.82 -3.73", "N -3.32 -3.61 -3.71", "N -0.50 -2.06 -3.72", "N 2.20 -0.56 -3.68", "Ga -2.17 0.74 -3.76", "Ga -1.91 3.80 -2.87", "N -0.18 4.00 -3.76", "N 3.80 3.24 -5.59", "N -3.01 2.46 -3.75", "N 1.02 1.71 -5.61", "Ga -4.85 -0.75 -3.63", "Ga -0.82 -1.51 -5.58", "N 5.02 0.95 -3.71", "Ga -3.64 -2.99 -5.61", "N -1.75 0.21 -5.59", "N 5.19 3.98 -2.85", "Ga -4.50 5.30 -3.61", "Ga 0.80 5.48 -3.11", "Ga -1.78 6.79 -3.60", "Ga 1.94 -0.02 -5.57", "N -2.81 5.42 -2.81"]}, "run_times": ["the ground state of a slab in VASP, in PBEsol and then r²SCAN and then HSE06, with its answer to a field (109 atoms): 2,785 s on 16 vCPUs (Intel Xeon).", "a core hole of a slab in VASP, in PBEsol and then r²SCAN and then HSE06, 13 runs (109 atoms): 1,509 to 2,134 s each on 16 vCPUs (AMD EPYC, Intel Xeon)."]}